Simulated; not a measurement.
{"formula": "NaGe3P3", "space_group": "Pmc2_1", "property": "relaxed structure and ground state", "method": {"name": "r²SCAN+D4", "program": "dft", "in_general": "The crystal is relaxed with density functional theory in a plane-wave PAW code, using r²SCAN+D4, with spin. That is r²SCAN, a meta-GGA functional, with the D4 correction for dispersion forces. DFT starts from a learned potential's guess (PET-MAD or PET-OMat) where that lies near the starting structure, and from the starting structure too where the guess goes far. A few collinear magnetic orders are tried wherever a moment survives, and the relaxation keeps the starting symmetry unless such an order lowers it. All this is at 0 K, for perfectly ordered crystals, without zero-point energy, spin–orbit coupling or a Hubbard U. D4 adds an attraction between pairs of atoms, whose strength goes by their elements, their numbers of neighbours and their estimated charges, and a term for triples. For many elements the pairs' strength can change abruptly with the number of neighbours, which put steps of up to 40 meV per atom in the energies of their measured crystals as we scaled the cells. Such steps turned up with Be, Na, Mg, K, Ca, Cr, Mn, Fe, Co, Ni, Rb, Sr, Tc, Ru, Pd, In, Sn, Cs, Ba, Eu, Re, Os, Tl and Pb, though seldom with some of them. Smaller ones, of up to about 7 meV per atom, also turned up with some of the other elements, most often Mo and W."}, "notes": ["The dispersion term of r²SCAN+D4 can change abruptly with an atom's number of neighbours. As we scaled measured crystals' cells, this put steps of up to 18 meV per atom in the energies of some with Na. We didn't check this crystal or its elements' references for such a step. One could make its cell and energy wrong."], "structure": {"cell": {"a": 3.619, "b": 8.332, "c": 10.374}, "sites": [["Na", "2a", 0, 0.1349, 0], ["Ge", "2a", 0, 0.2047, 0.2842], ["Ge", "2a", 0, 0.5011, 0.8519], ["Ge", "2b", 0.5, 0.3146, 0.5863], ["P", "2a", 0, 0.2688, 0.7224], ["P", "2b", 0.5, 0.1267, 0.4216], ["P", "2b", 0.5, 0.4333, 0.9899]], "relaxed_in": "r²SCAN+D4", "starting_structure": "a measured one from the Crystallography Open Database", "before_relaxation": {"space_group": "Pmc2_1", "cell": {"a": 3.628, "b": 8.407, "c": 10.332}, "sites": [["Na", "2a", 0, 0.13, 0], ["Ge", "2a", 0, 0.2058, 0.277], ["Ge", "2a", 0, 0.4969, 0.8549], ["Ge", "2b", 0.5, 0.3148, 0.588], ["P", "2a", 0, 0.2654, 0.7242], ["P", "2b", 0.5, 0.1288, 0.423], ["P", "2b", 0.5, 0.4323, 0.9948]]}}, "values": {"volume_Å3_per_atom": 22.34, "density_g_per_cm3": 3.54, "formation_energy_eV_per_atom": -0.211, "band_gap_eV": 1.36, "least_direct_gap_eV": 1.69, "magnetic_order": "none"}, "measured": ["Measured at 93 K: a = 3.628 Å, b = 8.407 Å and c = 10.332 Å (Feng et al., Dalton Transactions, 2011; COD 7017702). The relaxed volume is 0.7% smaller. In the measured cell, the relaxed fractional coordinates put every atom within 0.09 Å of its measured place."], "notes_on_the_results": {"notes": ["Relaxed NaGe₃P₃: space group Pmc2_1, 14 atoms in the primitive cell, 22.34 Å³ per atom, 3.54 g/cm³", "Neighbours: Na has 5 P (2 at 2.95, 2 at 3.08 and 1 at 3.09 Å) and 1 Ge at 3.00 Å. Ge1 has 2 P at 2.39 Å, 1 Ge at 2.55 Å and 1 Na at 3.00 Å. Ge2 has 3 P (1 at 2.36 and 2 at 2.38 Å) and 1 Ge at 2.55 Å [GeP₃, with angles of 99°]. Ge3 has 4 P (1 at 2.32 and 3 at 2.33 Å) [GeP₄ tetrahedron, angles 102 to 114°]. P1 has 3 Ge (2 at 2.33 and 1 at 2.36 Å) and 1 Na at 3.09 Å. P2 and P3 have 3 Ge at 2.32 to 2.39 Å and 2 Na at 2.95 to 3.08 Å. The shortest Na–Na distance is 3.62 Å.", "Formation energy: −0.211 eV per atom, from bcc Na (space group Im-3m), Ge (space group Fd-3m) and black P (space group Cmce; measured enthalpies usually start from red P or else from white P, which lies higher).", "Magnetism: no moments survive from a start with parallel spins.", "Band gap (r²SCAN+D4): 1.36 eV, indirect, from the zone-boundary point k = (0, 0.5, 0) to the zone-boundary point k = (0.5, 0, 0). The least direct gap is 1.69 eV, at a point near k = (0, 0, 0.44). Here k is in the reciprocal axes of the conventional cell."]}, "run_times": {"this_calculation": ["r²SCAN+D4 single point, 2 runs (14 atoms): 48 s (120 k-points) and 64 s (32 k-points, spin-polarised) on 4 vCPUs (Intel Xeon).", "r²SCAN+D4 relaxation (14 atoms, 32 k-points, 7 steps): 74 s on 4 vCPUs (Intel Xeon).", "r²SCAN+D4 single point with band energies (14 atoms, 32 k-points, bands at 68 k-points): 11 s on 16 vCPUs (Intel Xeon).", "r²SCAN+D4 single point with band energies, 2 runs (14 atoms, 32 k-points): 30 s (bands at 7 k-points) and 31 s (bands at 20 k-points) on 4 vCPUs (Intel Xeon).", "Together these used 19 vCPU-minutes."]}}